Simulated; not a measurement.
{"formula": "ScNiAlN", "space_group": "P4/nmm", "property": "optical response and colour of a metal", "method": {"name": "r²SCAN", "program": "dft", "known_error": "In our tests on 21 metals, its reflectance near 633 nm missed the measured one by 4 percentage points in the median, but by 19 to 28 in copper, TiN and AuAl₂, and in an earlier test by 38 in VN."}, "notes": ["The spectrum is that of independent particles, without local fields or spin–orbit coupling. The free electrons' damping isn't calculated, but taken as 0.1 eV. The transitions between bands are smeared by 0.1 eV, and their lifetimes, which would smooth peaks and dips, are left out.", "A reflectance is a flat surface's at normal incidence, and the colour is that of its mirror reflection in daylight. They and ε are means over polarisations. The film is free-standing and has that mean ε, and the sunlight is AM1.5G. The sphere is far smaller than the wavelength, and a value for a range is a mean over photon energy.", "The lowest plasmon is taken as the first energy at which ε₁ rises through zero with an ε₂ under 2, or under 5 if that zero is sharp. The strongest peak of energy loss can lie far higher. Over 8 eV ε₁ often grazes zero, so the plasmon can be many eV wide, and another zero could have counted. Its energy hasn't been tested against measurement."], "caution": "The crystal's structure or ground state is in some doubt; see the notes after the results.", "values": {"unscreened_plasma_energy_of_free_electrons_eV": 4.25, "least_unscreened_plasma_energy_over_polarisations_eV": 3.46, "polarisation_of_plasmon_and_onset": "across c", "lowest_plasmon_eV": 12.02, "interband_onset_eV": null, "reflectance_percent": {"450 nm": 37, "550 nm": 40, "633 nm": 37, "650 nm": 37}, "permittivity_at_633_nm": {"ε1": 2.8, "ε2": 11}, "interband_ε2": {"0.5 eV": 35, "0.75 eV": 22, "1 eV": 16, "1.25 eV": 12, "1.5 eV": 9.2, "2 eV": 11, "3 eV": 7.9, "5 eV": 7.1}, "colour_CIELAB": {"L*": 69, "a*": -3, "b*": 2, "C*": 4}, "sunlight_absorbed_by_an_opaque_piece_percent": 50, "daylight_through_a_10_nm_film_percent": 38, "width_of_hyperbolic_range_eV": 0.0, "absorption_of_a_small_sphere_in_water_um2_per_um3": {"400 to 700 nm": 20, "700 to 1350 nm": 12}, "mean_interband_ε2_from_800_to_2500_nm": 17}, "structure": {"origin_choice": 2, "cell": {"a": 3.351, "c": 9.131}, "sites": [["Sc", "2c", 0.25, 0.25, 0.3838], ["Ni", "2a", 0.75, 0.25, 0], ["Al", "2c", 0.25, 0.25, 0.8211], ["N", "2c", 0.25, 0.25, 0.6145]], "relaxed_in": "r²SCAN", "starting_structure": "a guess, made by putting other elements into a structure that a learned potential had relaxed, and scaling its cell"}, "ground_state": {"method": "r²SCAN", "program": "dft", "energy_above_hull_meV_per_atom": 380, "magnetic_order": "none"}, "notes_on_the_results": {"notes": ["The free electrons' plasma energy is 4.25 eV (4.6 across c and 3.5 along c). The plasmon is given for light polarised across c, where the crystal conducts best. That polarisation's ε₁ first rises through zero at 1.74 eV, but with an ε₂ of 7.6 that is too damped to count as a plasmon. The lowest zero that is sharp, or has little loss, is the plasmon at 12.02 eV. By axis, the lowest plasmons are: none under 8 eV (a zero at 1.74 eV is too damped) across c and 3.22 eV (a zero at 1.54 eV is too damped) along c.", "Up to 8 eV, the mean ε₂ of the transitions between bands has local peaks of 12 at 2.2 eV and 10 at 4.1 eV. For light polarised across c, the ε₂ of the transitions between bands is already over 1 at 0.3 eV, the lowest energy that is looked at, so no onset is given. A clear window, in which it stays under 1 just above the plasmon, is looked for only where the plasmon lies under 5 eV.", "At 633 nm, by axis, ε is 2.0 + 7.0i across c and 4.5 + 18i along c. Depending on the polarisation, it reflects 32% across c and 49% along c, a contrast of 17 points.", "Between 0.5 and 5 eV, a small sphere of it in water absorbs with its most prominent peak at 3.14 eV, where its cross-section for each volume is 33 μm² per μm³ and ε is −1.5 + 4.9i for the polarisation that absorbs most. By 5 eV that cross-section has risen further, to 58. The sphere's plasmon needs ε₁ near −3.5 and a small ε₂.", "From 4.23 eV to 6.46 eV, ε₁ is negative for one polarisation and positive for another, and that is the widest of several such stretches. But to count as hyperbolic it has to be larger in size than ε₂ in both, and no such range is 0.05 eV wide. Within that stretch it comes nearest at 4.80 eV, where ε is 1.8 + 7.0i across c and −2.3 + 7.6i along c.", "The remaining notes are on the crystal's structure and ground state.", "The crystal's relaxation moved far from the starting structure."]}, "run_times": {"this_property": ["r²SCAN single point with independent-particle optics (8 atoms, 588 k-points, 147-point k-mesh for the optics, 92 bands, k·p interpolation between the k-points): 73 s on 4 vCPUs (AMD EPYC)."]}}